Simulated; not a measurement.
{"step": "Si–H + HCl → Si–Cl + H₂", "site": "a dangling bond on Si, backed by two O and one Si", "place": "1.4 Å into the amorphous SiO₂ from interface 1, Si(110) under SiO₂", "stack": "SiO₂ on Si(110)", "series": ["a molecule that takes the H off one passivated site (at H123, a dangling bond on Si, backed by two O and one Si) in a stack of SiO₂ on Si(110), by the molecule", "the step X–H + HCl → X–Cl + H₂ (X is the site's own atom), at the dangling bonds in a stack of SiO₂ on Si(110)", "X–H + HCl → X–Cl + H₂ (X is the site's own atom), at the dangling bond that H123 leaves in a stack of SiO₂ on Si(110), and in stacks of the same bonding, by the channel's share of Ge"], "model": "The clean cell has 231 atoms and is 10.9 × 11.5 Å in the plane. It repeats 19 Å of Si and 12 Å of amorphous SiO₂, with no vacuum. In the plane the Si has r²SCAN's lattice constant (a = 5.444 Å). The film is one small, fully bonded network of about 2.3 g/cm³, which stands in for the glass. The channel's atoms with one, two and three bonds to O number 10, 1 and 0 at interface 1, and 10, 0 and 0 at interface 2. The cell is one of 48 networks that were annealed by switching bonds under a model of springs, with six H atoms on chosen sorts of site. The learned potential PET-MAD relaxed the lowest, and r²SCAN chose among eight for a low energy, a clean gap, a small field in the channel and a usual density. The cell was aged until 47 anneals and pushes with PET-MAD proposed nothing that r²SCAN put 0.01 eV lower. r²SCAN then relaxed its atoms and its period. A real interface has many local structures, and this is only one.", "method": "Plane-wave PAW DFT in our DFT code, with waves that fade out about a cutoff of 510 eV and end at 561, the one k-point (¼, ¼, ¼) and 0.01 eV of Gaussian smearing. A model of springs sketched routes for this step, with its possible partners and the sides from which they meet. A learned potential followed those, and proposed 2 routes. The meta-GGA r²SCAN took a single point at each one's top, and relaxed the ends of each, with all atoms free in a fixed lattice. It ran a climbing-image nudged elastic band of five inner images on 1 of them. The screened hybrid HSE06 then relaxed that route's ends and band again. The values in the double range-separated hybrid HISS are single points on HSE06's structures. The values in r²SCAN+rVV10 and the GGA RPBE are single points on r²SCAN's structures. The periodic images of each stage's fitted dipole are removed by this study's own model of layered dielectrics. Every functional's start, top and end were solved with a search for lower electronic states. This is one step at one site of one model, and another mechanism can be lower. The energies have no vibrations, tunnelling or temperature.", "known_errors": "Against 10 measured activation energies of H₂'s reaction with dangling bonds and of the H's loss, with zero-point terms, HSE06 was 0.35 eV off on average (16% of their size). That missed our marks, but beat predicting no change between like cases. The others' mean misses were: HISS 0.36 eV (17%), r²SCAN 0.39 eV (18%). At the Si and Ge of a channel, its barriers counted from H₂ in the gas were on average 0.33 eV too low (21%), and its energies to free an H atom 0.48 eV too high (18%). Some of the measured barriers count from H₂ dissolved in the oxide, which could move that first error by 0.1 eV (6%) either way. Those are all in Si, SiGe, SiC or SiO₂, and no other material's, passivant's or step's energy was checked. In 162 cases drawn at random, a wider search from another seed found a top over 0.1 eV lower in r²SCAN for 11, by up to 1.05 eV (65% of its barrier). In 124 cases, VASP's r²SCAN barrier on the same structures differed by 0.01 eV on average (0.9%). A site alone was relaxed once from the clean stack's structure, with no search for lower forms. ", "notes": ["In r²SCAN another route's end, with the products placed otherwise, lies 0.40 eV under this one's, so the barrier from there is that much higher."], "conventions": "The reaction energy is the end's less the start's. Each is this route's own local minimum, with the reactants or the products side by side, and their lowest form can lie well under it. Atoms keep their numbers in the clean stack, but for added ones and the site's own H, which follow those, and z runs across the layers. Each near atom is given in one periodic image, so a bond may cross the cell's edge. An IAO charge is an atom's charge in our DFT code's intrinsic atomic orbitals.", "bonds_in_HSE06": {"broken": ["Si122–H232", "Cl233–H234"], "formed": ["Si122–Cl233", "H232–H234"]}, "barrier_eV": {"HSE06": 1.34, "HISS": 1.47, "r²SCAN": 1.27, "r²SCAN+rVV10": 1.27, "RPBE": 1.27}, "reverse_barrier_eV": {"HSE06": 1.61, "HISS": 1.74, "r²SCAN": 1.61, "r²SCAN+rVV10": 1.63, "RPBE": 1.53}, "reaction_energy_eV": {"HSE06": -0.27, "HISS": -0.26, "r²SCAN": -0.34, "r²SCAN+rVV10": -0.36, "RPBE": -0.25}, "eV over the neutral passivated site alone and HCl in the gas": {"start": {"HSE06": 0.53, "HISS": 0.43, "r²SCAN": 0.31, "r²SCAN+rVV10": 0.03, "RPBE": 1.1}, "top": {"HSE06": 1.86, "HISS": 1.91, "r²SCAN": 1.58, "r²SCAN+rVV10": 1.3, "RPBE": 2.37}, "end": {"HSE06": 0.26, "HISS": 0.17, "r²SCAN": -0.03, "r²SCAN+rVV10": -0.33, "RPBE": 0.84}}, "eV over the neutral passivated site alone and H₂ in the gas": {"start": {"HSE06": 0.75, "HISS": 0.71, "r²SCAN": 0.76, "r²SCAN+rVV10": 0.67, "RPBE": 0.98}, "top": {"HSE06": 2.08, "HISS": 2.18, "r²SCAN": 2.03, "r²SCAN+rVV10": 1.94, "RPBE": 2.26}, "end": {"HSE06": 0.48, "HISS": 0.45, "r²SCAN": 0.42, "r²SCAN+rVV10": 0.32, "RPBE": 0.73}}, "reaction_energy_between_the_separated_parts_eV": {"HSE06": -0.22, "HISS": -0.28, "r²SCAN": -0.45, "r²SCAN+rVV10": -0.64, "RPBE": 0.12}, "agreement_of_the_functionals": {"spread_of_the_barrier": "0.20 eV, or 15% of HSE06's barrier", "all_give_the_reaction_energy_one_sign": true}, "paths": {"HSE06": {"distance_along_it_angstrom": [0.0, 1.42, 2.96, 4.69, 6.51, 7.31, 8.2], "uncorrected_energy_eV": [0.0, 0.19, 1.34, 0.31, -0.25, -0.23, -0.27], "lengths_angstrom": {"Si122–H232": [1.47, 1.49, 1.71, 2.75, 3.06, 3.4, 3.01], "Si122–Cl233": [3.11, 3.24, 2.49, 2.08, 2.05, 2.05, 2.05], "H232–H234": [2.68, 1.79, 0.88, 0.74, 0.74, 0.74, 0.74], "Cl233–H234": [1.3, 1.28, 1.78, 2.35, 2.82, 2.4, 3.0]}}, "r²SCAN": {"distance_along_it_angstrom": [0.0, 1.06, 2.07, 3.1, 4.51, 6.46, 7.56], "uncorrected_energy_eV": [0.0, 0.18, 0.34, 1.28, 0.45, -0.31, -0.34], "lengths_angstrom": {"Si122–H232": [1.48, 1.48, 1.5, 1.71, 2.59, 3.28, 3.02], "Si122–Cl233": [3.11, 3.24, 3.1, 2.49, 2.1, 2.06, 2.06], "H232–H234": [2.7, 1.9, 1.55, 0.88, 0.74, 0.74, 0.74], "Cl233–H234": [1.3, 1.29, 1.31, 1.8, 2.36, 2.43, 3.0]}}}, "hydrogen's_vibrations_in_r²SCAN": {"moving_atoms_with_all_others_held": ["H232", "H234"], "harmonic_modes_per_cm": {"start": [435, 560, 777, 848, 2215, 2617], "top": ["386i", 380, 942, 989, 1506, 2565], "end": [312, 351, 516, 541, 588, 4433]}, "zero_point_energy_to_add_eV": {"barrier": {"H": -0.066, "D": -0.047}, "reverse_barrier": {"H": -0.022, "D": -0.016}, "reaction_energy": {"H": -0.044, "D": -0.031}}}, "rates": {"about": "Estimates as (kT/h) exp(−barrier/kT), with any zero-point term above, and with no entropy or tunnelling. They are for atoms that already lie as at that end, so the supply of a reactant isn't in them. A barrier under 0.15 eV has none, nor has a path with no top between its ends, or an end that is held or that lies over a dip. The isotope ratio is from the harmonic partition functions of the modes above. An error of 0.1 eV is a factor of 18 at 125 °C, and of 6 at 400 °C.", "forward at 125 °C": {"log10_per_second": {"HSE06": -3.2, "HISS": -4.9, "r²SCAN": -2.3, "r²SCAN+rVV10": -2.3, "RPBE": -2.3}, "spread_in_decades": 2.6, "rate_over_that_with_D_for_every_moving_H": 2.0}, "forward at 400 °C": {"log10_per_second": {"HSE06": 3.6, "HISS": 2.6, "r²SCAN": 4.1, "r²SCAN+rVV10": 4.1, "RPBE": 4.1}, "spread_in_decades": 1.5, "rate_over_that_with_D_for_every_moving_H": 1.7}, "reverse at 125 °C": {"log10_per_second": {"HSE06": -7.2, "HISS": -8.8, "r²SCAN": -7.2, "r²SCAN+rVV10": -7.4, "RPBE": -6.2}, "spread_in_decades": 2.6, "rate_over_that_with_D_for_every_moving_H": 2.0}, "reverse at 400 °C": {"log10_per_second": {"HSE06": 1.3, "HISS": 0.3, "r²SCAN": 1.3, "r²SCAN+rVV10": 1.1, "RPBE": 1.9}, "spread_in_decades": 1.6, "rate_over_that_with_D_for_every_moving_H": 1.9}}, "electrons_in_HSE06": {"gap of Si, eV": 1.13, "start": {"iao_charges": {"H232": -0.16, "Cl233": -0.19, "H234": 0.24, "Si122": 1.18}, "localised orbitals over the valence edge of Si": [{"eV": -3.1, "spin": "both", "filling": 1.0, "largest_shares": {"Cl233": 0.29}}]}, "top": {"iao_charges": {"H232": -0.03, "Cl233": -0.42, "H234": 0.16, "Si122": 1.35}, "localised orbitals over the valence edge of Si": [{"eV": -2.91, "spin": "both", "filling": 1.0, "largest_shares": {"Cl233": 0.21}}, {"eV": -2.5, "spin": "both", "filling": 1.0, "largest_shares": {"Cl233": 0.39}}]}, "end": {"iao_charges": {"H232": -0.03, "Cl233": -0.28, "H234": 0.02, "Si122": 1.3}}}, "ends_in_HSE06": {"start": [{"atom": "H232", "bonds_angstrom": {"Si122": 1.474}}, {"atom": "Cl233", "bonds_angstrom": {"H234": 1.296}}, {"atom": "H234", "bonds_angstrom": {"Cl233": 1.296}}, {"atom": "Si122", "bonds_angstrom": {"H232": 1.474, "O228": 1.618, "O189": 1.623, "Si113": 2.314}, "bond_angles_degrees": [104.6, 107.3, 108.1, 108.9, 111.0, 116.2]}], "end": [{"atom": "H232", "bonds_angstrom": {"H234": 0.741}}, {"atom": "Cl233", "bonds_angstrom": {"Si122": 2.049}}, {"atom": "H234", "bonds_angstrom": {"H232": 0.741}}, {"atom": "Si122", "bonds_angstrom": {"O228": 1.609, "O189": 1.613, "Cl233": 2.049, "Si113": 2.347}, "bond_angles_degrees": [99.7, 107.1, 108.2, 111.7, 114.2, 115.6]}]}, "near_atoms_in_HSE06_angstrom": {"start": {"H234": [0.68, -1.29, 1.59], "H232": [-0.21, -0.07, -0.62], "Cl233": [1.67, -0.47, 1.73], "Si122": [1.1, -0.09, -1.3], "O202": [-0.96, -1.88, 1.31], "O189": [1.8, -1.51, -0.95], "O228": [1.91, 1.24, -0.87], "O163": [-1.7, 0.82, 1.98], "Si130": [-2.04, -0.76, 1.83], "O193": [-1.53, 2.05, -2.16], "H129": [1.25, 1.35, 2.96], "O175": [-3.16, -0.83, 0.65], "Si113": [0.58, -0.05, -3.56], "O205": [-1.45, -2.52, -2.38], "O207": [-3.4, 1.66, -0.4], "Si159": [-1.4, -3.45, 1.23], "Si154": [2.59, 2.66, -1.16], "Si155": [-2.64, 2.8, -1.25], "Si118": [-0.66, 1.95, -3.56], "Si142": [-4.01, 0.16, -0.33], "Si157": [2.73, -2.76, -1.35], "Si117": [-0.55, -2.1, -3.7], "O128": [1.63, 2.17, 3.3], "O176": [-4.06, -0.38, -1.85], "O225": [0.22, -0.92, 4.53], "O183": [-0.15, -4.31, 1.78], "Si137": [-2.1, -3.89, -1.81], "O160": [4.01, 1.33, 2.35], "O178": [2.85, -1.2, 4.34], "O165": [4.88, -1.11, 2.57]}, "top, those over 0.1 Å from the start": {"H234": [0.0, 0.0, 0.0], "H232": [-0.35, -0.03, -0.81], "Cl233": [1.25, 0.0, 1.26], "Si122": [1.31, -0.1, -1.22], "O202": [-1.04, -1.9, 1.25], "O228": [2.0, 1.32, -1.11], "H129": [1.24, 1.51, 2.74], "Si113": [0.58, -0.08, -3.45], "Si154": [2.67, 2.78, -1.2], "O128": [1.61, 2.06, 3.44], "O178": [2.76, -1.13, 4.18]}, "end, those over 0.1 Å from the start": {"H234": [-1.69, -0.72, -1.55], "H232": [-1.52, 0.0, -1.51], "Cl233": [0.24, 0.77, 0.2], "Si122": [1.47, 0.01, -1.25], "O189": [1.93, -1.46, -0.75], "O228": [2.64, 1.11, -1.22], "O163": [-1.78, 0.8, 2.1], "O193": [-1.55, 2.18, -2.18], "H129": [1.13, 1.47, 2.61], "Si113": [0.58, -0.06, -3.41], "O205": [-1.46, -2.62, -2.42], "Si154": [2.85, 2.72, -1.24], "O128": [1.55, 1.87, 3.38], "O160": [3.91, 1.24, 2.33], "O178": [2.76, -1.11, 4.17]}}, "run_times": ["r²SCAN relaxation in our DFT code (231 atoms): 48 s on 16 vCPUs (AMD EPYC).", "r²SCAN single point with a search for lower states in our DFT code, 4 runs (231 to 233 atoms): 91 to 154 s each on 16 vCPUs (AMD EPYC).", "sketches of the reaction's routes from a model of springs: 4 s on 2 vCPUs (AMD EPYC).", "searches for saddles and their ends with a learned potential, and not DFT (233 atoms): 122 s on one shared H100.", "r²SCAN single point in our DFT code, 2 runs (233 atoms): 52 to 164 s each on 16 vCPUs (AMD EPYC 9755, Intel Xeon).", "r²SCAN relaxation of a reaction's end in our DFT code, 5 runs (231 to 233 atoms): 138 to 459 s each on 16 vCPUs (AMD EPYC, Intel Xeon).", "r²SCAN elastic band in our DFT code (233 atoms): 2,262 s on 16 vCPUs (Intel Xeon).", "r²SCAN single point with a search for lower states in our DFT code (231 atoms): 11 s on one H100.", "HSE06 relaxation in our DFT code (231 atoms): 241 s on 16 vCPUs (AMD EPYC).", "HSE06 single point with a search for lower states in our DFT code, 2 runs (231 atoms): 29 to 36 s each on one H100.", "HSE06 relaxation of a reaction's end in our DFT code, 2 runs (233 atoms): 243 to 394 s each on 16 vCPUs (AMD EPYC).", "HSE06 elastic band in our DFT code (233 atoms): 2,072 s on 32 vCPUs (AMD EPYC).", "HSE06 single point with a search for lower states in our DFT code, 3 runs (233 atoms): 813 to 971 s each on 32 vCPUs (AMD EPYC 9755).", "HSE06 relaxation of a reaction's end in our DFT code (231 atoms): 17 s on one H100.", "HISS single point with a search for lower states in our DFT code, 3 runs (233 atoms): 502 to 859 s each on 32 vCPUs (AMD EPYC, AMD EPYC 9755, Intel Xeon).", "HISS single point with a search for lower states in our DFT code, 2 runs (231 atoms): 45 to 59 s each on one H100.", "RPBE single point with a search for lower states in our DFT code, 4 runs (231 to 233 atoms): 56 to 173 s each on 16 vCPUs (AMD EPYC, Intel Xeon).", "RPBE single point with a search for lower states in our DFT code (231 atoms): 9 s on one H100.", "r²SCAN+rVV10 single point with a search for lower states in our DFT code, 4 runs (231 to 233 atoms): 77 to 239 s each on 16 vCPUs (AMD EPYC, Intel Xeon).", "r²SCAN+rVV10 single point with a search for lower states in our DFT code (231 atoms): 10 s on one H100.", "r²SCAN displacements of hydrogen in our DFT code, 3 runs (233 atoms): 327 to 399 s each on 16 vCPUs (AMD EPYC, Intel Xeon)."]}